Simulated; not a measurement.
{"formula": "RbCaCrO4", "space_group": "P2_1/m", "property": "effective masses", "method": {"name": "r²SCAN+U without spin–orbit coupling or phonons, as the bare bands' conductivity masses, averaged over each edge's carriers at 300 K", "program": "The DFT code and BoltzTraP2 26.3.1"}, "notes": ["A carrier's mass is the harmonic mean over directions.", "The distance to the next band is the least at one k-point, among the states within 0.1 eV of the edge.", "A density-of-states mass is that of one band with both spins which would hold as many carriers.", "The moments are held in their order, which a real crystal may have lost at 300 K. Another order, even of nearly the same energy, can halve or double a heavy mass.", "Values are capped at 50 mₑ. A heavier mass is only rough, and the interpolation's noise can make it far too light.", "These masses can depend strongly on the U, and with the same U two codes differed by a quarter in one of our tests. Real carriers in such a crystal may hop as small polarons, which are left out.", "Coordinates of k are in the reciprocal axes of the conventional cell.", "The remaining notes are on the crystal's structure and ground state.", "r²SCAN+U can choose the wrong magnetic order, or give one to a crystal that really has none."], "caution": "Some of these results are doubtful; see the notes after them.", "structure": {"cell": {"a": 5.756, "b": 5.77, "c": 7.525, "beta": 107.29}, "sites": [["Rb", "2e", 0.2036, 0.25, 0.4318], ["Ca", "2e", 0.2868, 0.25, 0.9556], ["Cr", "2e", 0.7407, 0.25, 0.8333], ["O", "2e", 0.9278, 0.25, 0.6971], ["O", "2e", 0.9329, 0.25, 0.0521], ["O", "4f", 0.4539, 0.5208, 0.1915]], "relaxed_in": "r²SCAN+U (U = 1 eV on Cr)", "starting_structure": "a calculated one from the Alexandria database"}, "values": {"electron_mass_mₑ": 5.0, "electron_masses_by_direction_mₑ": {"along b": 3.2, "along a": 3.6, "normal to the ab plane": "over 50"}, "electron_density_of_states_mass_mₑ": 3.6, "effective_density_of_conduction_states_at_300_K_per_cm3": 1.7e+20, "conduction_bottom_at": "Γ", "distance_to_the_next_conduction_band_of_its_spin_eV": 0.16, "distance_to_the_conduction_bottom_of_the_other_spin_eV": 0.81, "hole_mass_mₑ": 11, "hole_masses_by_direction_mₑ": {"along b": 3.9, "at 12° from a": "over 50", "at 12° from the normal to the ab plane": "over 50"}, "hole_density_of_states_mass_mₑ": 8.6, "effective_density_of_valence_states_at_300_K_per_cm3": 6.3e+20, "valence_top_at": "near k = (0.2, 0, −0.53)", "distance_to_the_next_valence_band_of_its_spin_eV": 0.07, "distance_to_the_valence_top_of_the_other_spin_eV": 2.34}, "ground_state": {"method": "r²SCAN+U", "program": "dft", "energy_above_hull_meV_per_atom": 82, "magnetic_order": "ferromagnetic", "kind_of_order_is_decided_in_this_method": false}, "notes_on_the_results": {"notes": ["Electrons, whose edge lies at Γ: 3.22 mₑ along b, 3.64 along a and 58 normal to the ab plane, with a harmonic mean of 4.97. Their density-of-states mass, that of one band with both spins which would hold as many carriers as all their valleys do, is 3.62 mₑ. At the edge's own wavevector, the next band of its spin lies 0.27 eV higher. Among the states within 0.1 eV of the edge, that vertical distance falls to about 0.16 eV. The other spin's edge lies about 0.81 eV higher.", "Holes, whose edge lies at a point near k = (0.2, 0, −0.53): 3.93 mₑ along b, 71 at 12° from a and 93 at 12° from the normal to the ab plane, with a harmonic mean of 10.7. Their density-of-states mass, that of one band with both spins which would hold as many carriers as all their valleys do, is 8.57 mₑ. At the edge's own wavevector, the next band of its spin lies 0.17 eV lower. Among the states within 0.1 eV of the edge, that vertical distance falls to about 0.07 eV. The other spin's edge lies about 2.34 eV lower.", "The gap of these bands, 0.48 eV, is well under HSE06's, 2.24, but HSE06 can overstate the gaps of such compounds, so either may be the nearer.", "The real crystal may be a metal, without these band edges.", "The remaining notes are on the crystal's structure and ground state.", "The magnetic order is undecided, since the lowest states are too close to rank with confidence.", "The gap depends on the order: in r²SCAN+U and on the same k-points, another state, with opposed spins and no net moment, has a gap that is 0.19 eV wider.", "In our tests on oxides of tetravalent or pentavalent Cr, so narrow a gap in r²SCAN with a U was typically a quarter of HSE06's. So it may be several times too narrow, though the only one that we could set against measurement was too wide."], "on_the_method": {"known_error": "We have no test on magnets or on bands as narrow as its electrons' and holes', whose masses depend strongly on the functional and the U, and whose real carriers often hop as small polarons."}}, "run_times": {"this_property": ["r²SCAN+U single point with band energies, 5 runs (14 atoms, 200 k-points, spin-polarised): from 23 s (bands at 1 k-point) to 78 s (bands at 320 k-points) on 16 vCPUs (Intel Xeon), summing to 4.0 min.", "BoltzTraP2, band interpolation and Boltzmann transport (14 atoms, 4 bands, 293 irreducible k-points): 3 s on 4 vCPUs (AMD EPYC).", "Together these used 64 vCPU-minutes."]}}